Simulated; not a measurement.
{"formula": "Tm(OH)2Cl", "space_group": "Pnma", "property": "effective masses", "method": {"name": "r²SCAN+rVV10 without spin–orbit coupling or phonons, as the bare bands' conductivity masses, averaged over each edge's carriers at 300 K", "program": "Our DFT code and BoltzTraP2 26.3.1", "known_error": "We have no test with 4f electrons in the core, and in our tests against HSE06 with spin–orbit coupling, r²SCAN's mean masses were 8% off for the electrons of 12 semiconductors and 13% off for the holes of nine, which were mostly too light."}, "notes": ["The layers lie in the bc plane.", "A carrier's mass is the harmonic mean over directions.", "The distance to the next band is the least at one k-point, among the states within 0.1 eV of the edge.", "Real 4f levels, which are left out, can lie within the gap, and then take the place of a band edge.", "The remaining notes are on the crystal's structure and ground state.", "Tm is calculated as trivalent, with its 4f electrons held in the core, so their moment and levels are left out. Its PAW file is pslibrary's, regenerated with an added f projector that was set by agreement with VASP.", "Tm's empty 4f level may really lie below the conduction band, and narrow the gap.", "The gap in r²SCAN+rVV10 is usually too narrow, unless a real 4f level lies inside it."], "values": {"electron_mass_mₑ": 1.0, "electron_masses_by_direction_mₑ": {"along b": 0.77, "along a": 1.0, "along c": 1.4}, "electron_mass_within_layers_mₑ": 1.0, "electron_density_of_states_mass_mₑ": 1.0, "effective_density_of_conduction_states_at_300_K_per_cm3": 2.5e+19, "conduction_bottom_at": "Γ", "distance_to_the_next_conduction_band_eV": 0.28, "hole_mass_mₑ": 1.6, "hole_masses_by_direction_mₑ": {"along c": 0.76, "along a": 3.3, "along b": 4.2}, "hole_mass_within_layers_mₑ": 1.3, "hole_density_of_states_mass_mₑ": 2.1, "effective_density_of_valence_states_at_300_K_per_cm3": 7.7e+19, "valence_top_at": "Γ", "distance_to_the_next_valence_band_eV": 0.0}, "structure": {"cell": {"a": 12.533, "b": 3.511, "c": 6.114}, "sites": [["Tm", "4c", 0.054, 0.25, 0.2495], ["O", "4c", 0.0464, 0.25, 0.6309], ["O", "4c", 0.4197, 0.25, 0.5006], ["H", "4c", 0.1176, 0.25, 0.6928], ["H", "4c", 0.3463, 0.25, 0.4506], ["Cl", "4c", 0.2866, 0.25, 0.8913]], "relaxed_in": "r²SCAN+rVV10", "starting_structure": "a measured one from the Crystallography Open Database"}, "ground_state": {"method": "r²SCAN+rVV10", "program": "our DFT code", "energy_above_hull_meV_per_atom": 0, "magnetic_order_without_4f_moments": "none"}, "run_times": {"this_property": ["Our DFT code, r²SCAN+rVV10 single point with band energies, 6 runs (24 atoms, 36 k-points): from 8 s (bands at 50 k-points) to 17 s (bands at 320 k-points) on 16 vCPUs (AMD EPYC), summing to 81 s.", "BoltzTraP2, band interpolation and Boltzmann transport (24 atoms, 6 bands, 390 irreducible k-points): 18 s on 4 vCPUs (AMD EPYC).", "Together these used 23 vCPU-minutes."]}}